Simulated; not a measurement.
{"material": "amorphous SiZrO₄ on InGaSb₂", "family": "amorphous insulators on silicon, germanium and other cubic channels", "design": {"channel": "InGaSb2", "host": "Si", "guest": "Zr", "share": 0.5, "nitrogen": 0}, "what": "one periodic stack of amorphous SiZrO₄ and InGaSb₂(001), with two interfaces", "formula": "Ga24In24Zr29O128Sb40Si29", "method": "A stack is periodic, with two abrupt interfaces on InGaSb₂(001), and has no native oxide, interlayer, hydrogen or fixed charge. Both of the channel's faces end in Ga and In. The insulator has just enough extra anions to take the electrons of the faces' cut bonds. The channel is an unstrained, ordered cell of eight atoms, and not a random alloy. The insulator was melted and quenched between the faces by the learned potential PET-MAD, with every mass set to 25 u, under restraints that keep the channel whole, its back bonds free of anions, the anions apart and the film unpolarised. Then r²SCAN relaxed it for up to about eight steps at one k-point, with the channel's inner planes held, and lined up the two sides by the potentials at their atoms. The insulator's edges are medians over 6 cells of the glass alone, which PET-MAD quenched and r²SCAN relaxed. They are from PBE0 with 1/ε∞ of exact exchange, in one snapshot of PET-MAD's zero-point and 300 K vibrations. The channel's edges are HSE06's at r²SCAN's lattice, with the valence edge raised as spin–orbit coupling raises r²SCAN's. The code is our DFT code, but for the channel's lattice and spin–orbit shift and the glass's ε∞, which are VASP's.", "check_against_measurements": {"summary": "This method failed its check, against internal photoemission from one group on 12 channels and photoemission from seven groups on silicon. Between channels, a change in the insulator's conduction edge over the channel's valence edge was 0.68 eV off (root mean square), where 0.5 was allowed and predicting no change gives 0.70. A change of insulator was 0.69 eV off for electrons, against 0.64, and 0.87 for holes, against 0.92. Without silica, both were about twice as far off as predicting no change. Against internal photoemission, the conduction edges of insulators other than silica lay 0.5 eV too low on silicon, on average, and 0.5 eV too high on germanium. Barriers for holes were 0.7 eV too high on average, and Al₂O₃'s and HfO₂'s on silicon 0.9 to 2.3 eV too high. Nine of the alloy channels weren't compared, SiGe among them. The channel's gap, which the barrier for electrons subtracts, is unchecked, as are the density, the permittivity and the bonds.", "properties": {}}, "caveats": ["The potential feels no long-range field, and it sets where the ions near the interface end up, and so the interface's dipole. Melting eight pairs again in r²SCAN moved their mean barriers by up to 0.7 eV, and the standard errors leave that out.", "A stack has a gap if r²SCAN gives it over 0.3 eV at its one k-point. The others are averaged in, and the mean is unsound if they are the majority.", "By our own rule, a cell is partly crystallised if its cations' strongest Bragg peak is over half a perfect crystal's. Glassy ones have 0.15 to 0.4 of it, and some lie between.", "The hybrid's gaps of these glasses can miss those of real films by about 2 eV either way. Silica's is 9.9 eV against a measured 8.9 (Afanas'ev and Stesmans, 2000)."], "caution": "Some of these results are doubtful; see the notes after them.", "this_stack": {"electron_barrier_ev": 3.733, "hole_barrier_ev": 3.456, "r2scan_gap_at_one_k_point_ev": 0.997}, "mean_of_all_stacks": {"electron_barrier_ev": 3.239, "hole_barrier_ev": 3.949, "percent_with_a_gap": 100.0}, "partly_crystallised": false, "strongest_bragg_peak_of_the_cations": 0.188, "mean_atom_of_the_channel_faces": {"bonds_to_insulator_anions": 2.062, "bonds_to_insulator_cations": 0.125, "bonds_along_the_face": 0.0, "share_with_under_four_bonds": 0.125}, "largest_force_left_ev_angstrom": 0.218, "quench_ps": 13.8, "structure_from_learned_potential": {"lattice_angstrom": [[12.697, 0.0, 0.0], [0.0, 12.697, 0.0], [0.0, 0.0, 34.371]], "sites_fractional": [["Ga", 0.9677, 0.9726, 0.4419], ["In", 0.2872, 0.2891, 0.4585], ["Ga", 0.0082, 0.516, 0.454], ["In", 0.2485, 0.6991, 0.4628], ["Ga", 0.4947, 0.9541, 0.4675], ["In", 0.7562, 0.2588, 0.4694], ["Ga", 0.4767, 0.4916, 0.459], ["In", 0.7741, 0.7862, 0.4719], ["Sb", 0.1257, 0.3819, 0.4136], ["Sb", 0.3958, 0.1198, 0.4214], ["Sb", 0.1271, 0.8631, 0.4154], ["Sb", 0.3859, 0.6221, 0.4077], ["Sb", 0.6135, 0.3712, 0.419], ["Sb", 0.8804, 0.1416, 0.4145], ["Sb", 0.623, 0.8678, 0.416], ["Sb", 0.8766, 0.6417, 0.4178], ["Ga", 0.0068, 0.2565, 0.3686], ["In", 0.2542, 0.0071, 0.372], ["Ga", 0.0006, 0.7518, 0.3691], ["In", 0.2491, 0.4999, 0.3652], ["Ga", 0.5013, 0.2429, 0.3714], ["In", 0.7476, 0.0023, 0.3698], ["Ga", 0.5062, 0.7558, 0.3675], ["In", 0.7474, 0.5021, 0.3725], ["Sb", 0.1164, 0.125, 0.3232], ["Sb", 0.3836, 0.375, 0.3232], ["Sb", 0.1164, 0.625, 0.3232], ["Sb", 0.3836, 0.875, 0.3232], ["Sb", 0.6164, 0.125, 0.3232], ["Sb", 0.8836, 0.375, 0.3232], ["Sb", 0.6164, 0.625, 0.3232], ["Sb", 0.8836, 0.875, 0.3232], ["Ga", 0.0, 0.0, 0.2771], ["In", 0.25, 0.25, 0.2771], ["Ga", 0.0, 0.5, 0.2771], ["In", 0.25, 0.75, 0.2771], ["Ga", 0.5, 0.0, 0.2771], ["In", 0.75, 0.25, 0.2771], ["Ga", 0.5, 0.5, 0.2771], ["In", 0.75, 0.75, 0.2771], ["Sb", 0.1164, 0.375, 0.2309], ["Sb", 0.3836, 0.125, 0.2309], ["Sb", 0.1164, 0.875, 0.2309], ["Sb", 0.3836, 0.625, 0.2309], ["Sb", 0.6164, 0.375, 0.2309], ["Sb", 0.8836, 0.125, 0.2309], ["Sb", 0.6164, 0.875, 0.2309], ["Sb", 0.8836, 0.625, 0.2309], ["Ga", 0.0, 0.25, 0.1847], ["In", 0.25, 0.0, 0.1847], ["Ga", 0.0, 0.75, 0.1847], ["In", 0.25, 0.5, 0.1847], ["Ga", 0.5, 0.25, 0.1847], ["In", 0.75, 0.0, 0.1847], ["Ga", 0.5, 0.75, 0.1847], ["In", 0.75, 0.5, 0.1847], ["Sb", 0.1164, 0.125, 0.1385], ["Sb", 0.3836, 0.375, 0.1385], ["Sb", 0.1164, 0.625, 0.1385], ["Sb", 0.3836, 0.875, 0.1385], ["Sb", 0.6164, 0.125, 0.1385], ["Sb", 0.8836, 0.375, 0.1385], ["Sb", 0.6164, 0.625, 0.1385], ["Sb", 0.8836, 0.875, 0.1385], ["Ga", 0.9969, 0.9999, 0.0891], ["In", 0.2552, 0.2433, 0.0918], ["Ga", 0.0072, 0.4904, 0.0941], ["In", 0.2489, 0.7498, 0.0933], ["Ga", 0.5062, 0.9995, 0.0899], ["In", 0.7533, 0.2431, 0.091], ["Ga", 0.4982, 0.5008, 0.0936], ["In", 0.7587, 0.7445, 0.0918], ["Sb", 0.1056, 0.353, 0.0479], ["Sb", 0.3895, 0.1242, 0.0431], ["Sb", 0.1121, 0.857, 0.0433], ["Sb", 0.3771, 0.6193, 0.0479], ["Sb", 0.6192, 0.3814, 0.0504], ["Sb", 0.8643, 0.1046, 0.04], ["Sb", 0.6263, 0.8645, 0.0431], ["Sb", 0.8946, 0.6132, 0.049], ["Ga", 0.9664, 0.2488, 0.9991], ["In", 0.2808, 0.9553, 0.0069], ["Ga", 0.0231, 0.6987, 0.9967], ["In", 0.217, 0.5058, 0.0087], ["Ga", 0.5106, 0.2615, 0.0015], ["In", 0.7459, 0.9665, 0.9822], ["Ga", 0.509, 0.7273, 0.0024], ["In", 0.7778, 0.4734, 0.0035], ["O", 0.708, 0.6298, 0.8901], ["Zr", 0.5634, 0.8203, 0.722], ["Zr", 0.8132, 0.5679, 0.7834], ["Zr", 0.7971, 0.7591, 0.6154], ["Si", 0.2046, 0.1349, 0.5306], ["O", 0.8631, 0.4448, 0.6162], ["O", 0.7124, 0.852, 0.7314], ["Zr", 0.773, 0.0136, 0.6012], ["Zr", 0.5214, 0.8499, 0.6158], ["O", 0.4331, 0.5025, 0.5542], ["O", 0.4836, 0.1727, 0.5458], ["Zr", 0.8876, 0.3565, 0.9238], ["Si", 0.3618, 0.6505, 0.7309], ["Zr", 0.963, 0.4006, 0.7287], ["O", 0.8629, 0.4798, 0.8926], ["O", 0.979, 0.7667, 0.5169], ["Si", 0.9329, 0.6479, 0.6962], ["O", 0.0281, 0.6163, 0.8899], ["O", 0.706, 0.4032, 0.9522], ["O", 0.6167, 0.3318, 0.7323], ["O", 0.8372, 0.6539, 0.5768], ["O", 0.2463, 0.0121, 0.5268], ["Si", 0.1553, 0.9013, 0.6082], ["O", 0.6561, 0.4784, 0.6795], ["O", 0.9532, 0.7558, 0.9531], ["Si", 0.9696, 0.4517, 0.6407], ["Si", 0.0393, 0.9323, 0.7462], ["Zr", 0.5731, 0.6132, 0.7989], ["Si", 0.4118, 0.8958, 0.942], ["O", 0.8547, 0.0669, 0.7423], ["O", 0.3277, 0.9935, 0.7421], ["O", 0.9406, 0.1903, 0.7985], ["O", 0.6062, 0.9589, 0.8616], ["Zr", 0.4011, 0.6725, 0.8824], ["Zr", 0.9364, 0.1872, 0.6571], ["O", 0.6739, 0.8858, 0.6154], ["O", 0.6529, 0.7696, 0.5104], ["Zr", 0.1351, 0.5258, 0.9167], ["O", 0.9775, 0.2023, 0.9472], ["O", 0.4621, 0.6308, 0.7038], ["O", 0.4077, 0.8003, 0.9121], ["Zr", 0.7578, 0.5192, 0.585], ["O", 0.7018, 0.4845, 0.8162], ["Zr", 0.6904, 0.7748, 0.8597], ["O", 0.3538, 0.4324, 0.4882], ["O", 0.7139, 0.683, 0.8086], ["Si", 0.9688, 0.1739, 0.56], ["O", 0.1035, 0.4644, 0.7239], ["O", 0.476, 0.3371, 0.9553], ["Zr", 0.6281, 0.3588, 0.8363], ["Si", 0.9198, 0.3897, 0.5233], ["Si", 0.9805, 0.8725, 0.9352], ["O", 0.4589, 0.0509, 0.7983], ["Zr", 0.9464, 0.9132, 0.5391], ["O", 0.4623, 0.5123, 0.6286], ["O", 0.4666, 0.1671, 0.7352], ["O", 0.056, 0.6665, 0.7081], ["O", 0.2828, 0.2043, 0.5584], ["O", 0.1967, 0.19, 0.489], ["O", 0.4094, 0.9526, 0.578], ["O", 0.7836, 0.2304, 0.9218], ["O", 0.2104, 0.1384, 0.9146], ["Si", 0.2749, 0.8808, 0.753], ["O", 0.9628, 0.2357, 0.7246], ["Zr", 0.3067, 0.8754, 0.5414], ["O", 0.2557, 0.604, 0.7116], ["Zr", 0.0961, 0.2288, 0.8966], ["O", 0.8037, 0.4264, 0.7355], ["Si", 0.5152, 0.2756, 0.7531], ["O", 0.0689, 0.9228, 0.5739], ["O", 0.4919, 0.4652, 0.8158], ["Zr", 0.5618, 0.5923, 0.6599], ["O", 0.8605, 0.6432, 0.7343], ["Zr", 0.1611, 0.9895, 0.9082], ["Zr", 0.514, 0.7112, 0.5177], ["O", 0.8119, 0.4427, 0.537], ["O", 0.3361, 0.6307, 0.511], ["O", 0.2242, 0.4783, 0.5522], ["O", 0.4194, 0.842, 0.4953], ["O", 0.5687, 0.0225, 0.5033], ["O", 0.9779, 0.2224, 0.6027], ["O", 0.8844, 0.9561, 0.9444], ["Zr", 0.8739, 0.0995, 0.9098], ["Si", 0.1051, 0.5066, 0.5685], ["Zr", 0.9428, 0.816, 0.8377], ["O", 0.8784, 0.9125, 0.6371], ["Zr", 0.7876, 0.9414, 0.7688], ["O", 0.2328, 0.0023, 0.6184], ["Si", 0.8646, 0.2082, 0.836], ["O", 0.433, 0.327, 0.5927], ["Zr", 0.0586, 0.5861, 0.8215], ["O", 0.7931, 0.5889, 0.9586], ["Si", 0.3941, 0.4528, 0.7851], ["O", 0.2935, 0.7045, 0.8427], ["Si", 0.2304, 0.3817, 0.8437], ["O", 0.3004, 0.9584, 0.9458], ["Zr", 0.3786, 0.4342, 0.9239], ["O", 0.2514, 0.4305, 0.9571], ["O", 0.579, 0.6323, 0.974], ["O", 0.6034, 0.4048, 0.8909], ["O", 0.4796, 0.7506, 0.5727], ["O", 0.7056, 0.0351, 0.927], ["O", 0.6051, 0.1817, 0.9752], ["O", 0.0129, 0.0561, 0.6626], ["O", 0.2845, 0.4112, 0.8026], ["O", 0.1853, 0.7789, 0.5122], ["O", 0.5523, 0.2508, 0.7978], ["Zr", 0.6267, 0.2659, 0.9265], ["O", 0.9351, 0.2568, 0.8726], ["O", 0.0869, 0.8685, 0.6459], ["Si", 0.5949, 0.1184, 0.5328], ["O", 0.9278, 0.4087, 0.4765], ["O", 0.0871, 0.9207, 0.9544], ["Si", 0.4892, 0.442, 0.5906], ["O", 0.0088, 0.877, 0.8889], ["O", 0.5228, 0.9661, 0.73], ["O", 0.0826, 0.1315, 0.5456], ["O", 0.0718, 0.4856, 0.614], ["O", 0.8255, 0.8719, 0.5675], ["O", 0.881, 0.925, 0.4808], ["O", 0.2833, 0.576, 0.9071], ["O", 0.901, 0.3738, 0.9841], ["Si", 0.618, 0.954, 0.9086], ["O", 0.2682, 0.8686, 0.7991], ["O", 0.8429, 0.7676, 0.8814], ["O", 0.0997, 0.7581, 0.829], ["O", 0.8269, 0.0951, 0.8547], ["O", 0.679, 0.643, 0.6218], ["O", 0.055, 0.0596, 0.7521], ["O", 0.6552, 0.0718, 0.5708], ["Si", 0.4001, 0.2109, 0.5783], ["O", 0.6571, 0.8351, 0.916], ["O", 0.6856, 0.0439, 0.7891], ["O", 0.9634, 0.895, 0.7825], ["O", 0.5525, 0.7656, 0.6639], ["O", 0.9183, 0.6626, 0.8189], ["O", 0.0579, 0.3823, 0.9191], ["O", 0.0901, 0.6311, 0.5595], ["O", 0.2375, 0.8175, 0.5892], ["O", 0.9849, 0.3456, 0.6665], ["O", 0.5364, 0.6953, 0.85], ["Si", 0.9525, 0.1375, 0.7556], ["O", 0.6671, 0.2063, 0.5121], ["O", 0.765, 0.2803, 0.8271], ["O", 0.8031, 0.1277, 0.6397], ["O", 0.3955, 0.1342, 0.616], ["O", 0.3228, 0.3708, 0.8763], ["O", 0.159, 0.2782, 0.8459], ["O", 0.1531, 0.8793, 0.7388], ["O", 0.0987, 0.614, 0.4823], ["O", 0.5487, 0.5813, 0.4889], ["O", 0.6147, 0.4462, 0.5842], ["Si", 0.084, 0.6985, 0.5197], ["O", 0.3433, 0.7798, 0.7355], ["O", 0.4227, 0.8454, 0.9861], ["O", 0.4257, 0.3684, 0.7519], ["O", 0.8863, 0.7129, 0.6604], ["O", 0.8923, 0.0687, 0.5592], ["O", 0.6491, 0.5465, 0.7496], ["Si", 0.9836, 0.9307, 0.663], ["O", 0.1444, 0.6103, 0.7754], ["O", 0.2206, 0.8932, 0.8695], ["O", 0.5349, 0.7399, 0.7685], ["Si", 0.33, 0.5104, 0.5276], ["O", 0.9601, 0.4832, 0.7852], ["Si", 0.1391, 0.5864, 0.7293], ["O", 0.1522, 0.4822, 0.8538], ["Si", 0.6787, 0.4426, 0.7236], ["Zr", 0.8674, 0.6304, 0.9104], ["Zr", 0.6381, 0.5419, 0.9302], ["O", 0.4271, 0.9441, 0.649], ["Si", 0.3612, 0.0118, 0.6178], ["O", 0.5936, 0.2028, 0.8729], ["Si", 0.4433, 0.0463, 0.7515], ["O", 0.1096, 0.5987, 0.9733], ["O", 0.9182, 0.2607, 0.5293], ["Zr", 0.5866, 0.0935, 0.8269], ["O", 0.941, 0.5237, 0.6798], ["O", 0.3884, 0.577, 0.7702], ["Si", 0.2195, 0.8055, 0.8354], ["O", 0.0264, 0.4353, 0.5428], ["O", 0.0298, 0.079, 0.8902], ["O", 0.9689, 0.8984, 0.7084], ["O", 0.5061, 0.9766, 0.9309], ["O", 0.4799, 0.5539, 0.9123], ["O", 0.7923, 0.87, 0.8229]]}, "structure_after_r2scan": {"lattice_angstrom": [[12.697, 0.0, 0.0], [0.0, 12.697, 0.0], [0.0, 0.0, 34.371]], "sites_fractional": [["Ga", 0.9676, 0.9723, 0.4427], ["In", 0.2861, 0.2865, 0.4591], ["Ga", 0.0145, 0.52, 0.4552], ["In", 0.262, 0.7159, 0.4642], ["Ga", 0.4843, 0.9493, 0.4665], ["In", 0.7429, 0.2487, 0.4679], ["Ga", 0.4754, 0.4904, 0.4594], ["In", 0.7732, 0.788, 0.4721], ["Sb", 0.1264, 0.3819, 0.4146], ["Sb", 0.3968, 0.1214, 0.4209], ["Sb", 0.1274, 0.8636, 0.4163], ["Sb", 0.3868, 0.6228, 0.4083], ["Sb", 0.6124, 0.3726, 0.419], ["Sb", 0.8825, 0.1431, 0.4155], ["Sb", 0.6227, 0.8697, 0.4163], ["Sb", 0.8792, 0.6434, 0.4193], ["Ga", 0.0084, 0.2581, 0.3686], ["In", 0.2536, 0.0075, 0.3723], ["Ga", 0.0005, 0.7518, 0.3694], ["In", 0.2495, 0.5001, 0.3658], ["Ga", 0.502, 0.2444, 0.3707], ["In", 0.7491, 0.0048, 0.3702], ["Ga", 0.5067, 0.7547, 0.3675], ["In", 0.7499, 0.5047, 0.3732], ["Sb", 0.1164, 0.125, 0.3232], ["Sb", 0.3836, 0.375, 0.3232], ["Sb", 0.1164, 0.625, 0.3232], ["Sb", 0.3836, 0.875, 0.3232], ["Sb", 0.6164, 0.125, 0.3232], ["Sb", 0.8836, 0.375, 0.3232], ["Sb", 0.6164, 0.625, 0.3232], ["Sb", 0.8836, 0.875, 0.3232], ["Ga", 0.0, 0.0, 0.2771], ["In", 0.25, 0.25, 0.2771], ["Ga", 0.0, 0.5, 0.2771], ["In", 0.25, 0.75, 0.2771], ["Ga", 0.5, 0.0, 0.2771], ["In", 0.75, 0.25, 0.2771], ["Ga", 0.5, 0.5, 0.2771], ["In", 0.75, 0.75, 0.2771], ["Sb", 0.1164, 0.375, 0.2309], ["Sb", 0.3836, 0.125, 0.2309], ["Sb", 0.1164, 0.875, 0.2309], ["Sb", 0.3836, 0.625, 0.2309], ["Sb", 0.6164, 0.375, 0.2309], ["Sb", 0.8836, 0.125, 0.2309], ["Sb", 0.6164, 0.875, 0.2309], ["Sb", 0.8836, 0.625, 0.2309], ["Ga", 0.0, 0.25, 0.1847], ["In", 0.25, 0.0, 0.1847], ["Ga", 0.0, 0.75, 0.1847], ["In", 0.25, 0.5, 0.1847], ["Ga", 0.5, 0.25, 0.1847], ["In", 0.75, 0.0, 0.1847], ["Ga", 0.5, 0.75, 0.1847], ["In", 0.75, 0.5, 0.1847], ["Sb", 0.1164, 0.125, 0.1385], ["Sb", 0.3836, 0.375, 0.1385], ["Sb", 0.1164, 0.625, 0.1385], ["Sb", 0.3836, 0.875, 0.1385], ["Sb", 0.6164, 0.125, 0.1385], ["Sb", 0.8836, 0.375, 0.1385], ["Sb", 0.6164, 0.625, 0.1385], ["Sb", 0.8836, 0.875, 0.1385], ["Ga", 0.9975, 0.9957, 0.0894], ["In", 0.2549, 0.2436, 0.0915], ["Ga", 0.0053, 0.4925, 0.0942], ["In", 0.2498, 0.7488, 0.0931], ["Ga", 0.5042, 0.9974, 0.0906], ["In", 0.7514, 0.2462, 0.0914], ["Ga", 0.4994, 0.4986, 0.0944], ["In", 0.7544, 0.7513, 0.0903], ["Sb", 0.1062, 0.3558, 0.0477], ["Sb", 0.3849, 0.1192, 0.0425], ["Sb", 0.1083, 0.8538, 0.0431], ["Sb", 0.3779, 0.6142, 0.0488], ["Sb", 0.6157, 0.3796, 0.0491], ["Sb", 0.8681, 0.1107, 0.041], ["Sb", 0.6216, 0.876, 0.0423], ["Sb", 0.8934, 0.6156, 0.0489], ["Ga", 0.9729, 0.2492, 0.9985], ["In", 0.2723, 0.9527, 0.0055], ["Ga", 0.0234, 0.6971, 0.9956], ["In", 0.2185, 0.5064, 0.0079], ["Ga", 0.5084, 0.2525, 0.0015], ["In", 0.7, 0.0359, 0.989], ["Ga", 0.5082, 0.727, 0.0056], ["In", 0.7808, 0.4699, 0.0046], ["O", 0.7133, 0.6196, 0.8908], ["Zr", 0.5521, 0.8249, 0.7208], ["Zr", 0.8118, 0.5646, 0.7806], ["Zr", 0.7933, 0.755, 0.6123], ["Si", 0.2084, 0.1253, 0.5319], ["O", 0.8627, 0.4423, 0.6141], ["O", 0.7001, 0.8537, 0.7324], ["Zr", 0.7715, 0.0108, 0.5991], ["Zr", 0.5176, 0.8511, 0.6152], ["O", 0.4297, 0.5007, 0.5553], ["O", 0.4814, 0.1744, 0.5498], ["Zr", 0.891, 0.3491, 0.9236], ["Si", 0.3554, 0.6499, 0.7283], ["Zr", 0.9601, 0.3949, 0.7271], ["O", 0.8668, 0.4744, 0.8942], ["O", 0.9857, 0.7675, 0.5172], ["Si", 0.9276, 0.6429, 0.6935], ["O", 0.0298, 0.6105, 0.8896], ["O", 0.6999, 0.4011, 0.9546], ["O", 0.6131, 0.3245, 0.727], ["O", 0.8294, 0.648, 0.5733], ["O", 0.2509, 0.0033, 0.5309], ["Si", 0.1544, 0.9008, 0.6108], ["O", 0.6609, 0.4744, 0.6759], ["O", 0.9551, 0.7537, 0.952], ["Si", 0.9679, 0.4475, 0.6394], ["Si", 0.0288, 0.9291, 0.7458], ["Zr", 0.5665, 0.6109, 0.7938], ["Si", 0.4098, 0.8818, 0.9453], ["O", 0.8402, 0.0658, 0.7473], ["O", 0.3158, 0.993, 0.7402], ["O", 0.9376, 0.1941, 0.798], ["O", 0.5531, 0.0034, 0.8709], ["Zr", 0.4051, 0.6653, 0.8819], ["Zr", 0.9341, 0.184, 0.6551], ["O", 0.6704, 0.8821, 0.6124], ["O", 0.6488, 0.7691, 0.5095], ["Zr", 0.1367, 0.5209, 0.9154], ["O", 0.979, 0.1987, 0.9471], ["O", 0.4569, 0.6316, 0.7019], ["O", 0.4113, 0.7925, 0.9128], ["Zr", 0.7538, 0.5122, 0.5828], ["O", 0.7025, 0.4832, 0.8136], ["Zr", 0.6972, 0.7521, 0.8569], ["O", 0.3543, 0.4275, 0.489], ["O", 0.709, 0.6801, 0.8017], ["Si", 0.9707, 0.17, 0.5583], ["O", 0.0999, 0.4601, 0.7218], ["O", 0.4777, 0.322, 0.9538], ["Zr", 0.6262, 0.3618, 0.8349], ["Si", 0.9198, 0.3863, 0.5222], ["Si", 0.9805, 0.8723, 0.9343], ["O", 0.4369, 0.0632, 0.7975], ["Zr", 0.9515, 0.9117, 0.5392], ["O", 0.4638, 0.5131, 0.6292], ["O", 0.4565, 0.1687, 0.733], ["O", 0.0499, 0.6622, 0.7063], ["O", 0.2783, 0.1981, 0.5616], ["O", 0.2098, 0.176, 0.4894], ["O", 0.4073, 0.9572, 0.5829], ["O", 0.7815, 0.2259, 0.9224], ["O", 0.212, 0.1342, 0.9148], ["Si", 0.266, 0.8787, 0.7513], ["O", 0.9518, 0.2296, 0.7229], ["Zr", 0.3171, 0.8669, 0.5455], ["O", 0.2503, 0.6017, 0.7088], ["Zr", 0.0981, 0.2234, 0.8956], ["O", 0.7999, 0.422, 0.7342], ["Si", 0.5109, 0.2758, 0.7498], ["O", 0.0688, 0.9249, 0.5765], ["O", 0.4877, 0.4648, 0.8137], ["Zr", 0.5639, 0.5919, 0.6602], ["O", 0.8526, 0.6402, 0.731], ["Zr", 0.163, 0.9847, 0.9068], ["Zr", 0.5107, 0.7084, 0.5152], ["O", 0.8072, 0.4313, 0.5357], ["O", 0.3388, 0.6259, 0.5101], ["O", 0.2221, 0.4758, 0.5517], ["O", 0.4076, 0.8276, 0.4896], ["O", 0.527, 0.9997, 0.5123], ["O", 0.9812, 0.2185, 0.601], ["O", 0.8891, 0.9579, 0.9427], ["Zr", 0.8751, 0.092, 0.9103], ["Si", 0.1038, 0.5045, 0.5686], ["Zr", 0.9446, 0.8117, 0.8373], ["O", 0.8733, 0.9085, 0.6359], ["Zr", 0.7734, 0.9387, 0.772], ["O", 0.2322, 0.999, 0.6245], ["Si", 0.8628, 0.2062, 0.8363], ["O", 0.4245, 0.3277, 0.5951], ["Zr", 0.0568, 0.5804, 0.8191], ["O", 0.7952, 0.5853, 0.9598], ["Si", 0.3905, 0.4518, 0.7827], ["O", 0.297, 0.7004, 0.8427], ["Si", 0.2299, 0.3775, 0.8422], ["O", 0.3032, 0.9534, 0.9451], ["Zr", 0.3799, 0.4274, 0.9233], ["O", 0.2564, 0.4259, 0.9576], ["O", 0.5826, 0.6381, 0.9756], ["O", 0.6086, 0.4094, 0.8908], ["O", 0.4617, 0.7656, 0.5679], ["O", 0.7013, 0.03, 0.9275], ["O", 0.6127, 0.1753, 0.977], ["O", 0.0077, 0.0519, 0.6623], ["O", 0.2831, 0.4065, 0.8008], ["O", 0.1917, 0.7767, 0.5154], ["O", 0.5497, 0.2556, 0.7947], ["Zr", 0.6268, 0.2714, 0.9246], ["O", 0.935, 0.2546, 0.8725], ["O", 0.0823, 0.864, 0.6472], ["Si", 0.5778, 0.1036, 0.5327], ["O", 0.9333, 0.4133, 0.4764], ["O", 0.0907, 0.9167, 0.9532], ["Si", 0.4856, 0.4398, 0.5914], ["O", 0.0103, 0.8728, 0.8879], ["O", 0.5128, 0.969, 0.7327], ["O", 0.0827, 0.1244, 0.5432], ["O", 0.0722, 0.4827, 0.6143], ["O", 0.8273, 0.8683, 0.5658], ["O", 0.881, 0.9243, 0.4813], ["O", 0.2859, 0.5679, 0.9055], ["O", 0.902, 0.3708, 0.9836], ["Si", 0.6064, 0.9572, 0.9092], ["O", 0.2663, 0.8612, 0.7973], ["O", 0.8479, 0.7567, 0.8807], ["O", 0.1006, 0.7508, 0.8283], ["O", 0.8304, 0.091, 0.8545], ["O", 0.6729, 0.6413, 0.6191], ["O", 0.0433, 0.0565, 0.7517], ["O", 0.6535, 0.0679, 0.5682], ["Si", 0.3948, 0.2096, 0.5816], ["O", 0.6446, 0.8398, 0.9001], ["O", 0.6662, 0.03, 0.7949], ["O", 0.9567, 0.8903, 0.7826], ["O", 0.5515, 0.7659, 0.6627], ["O", 0.9164, 0.6574, 0.817], ["O", 0.0623, 0.3769, 0.9188], ["O", 0.0896, 0.6292, 0.5602], ["O", 0.2379, 0.818, 0.5921], ["O", 0.9825, 0.3412, 0.6651], ["O", 0.5388, 0.6776, 0.8483], ["Si", 0.9423, 0.1357, 0.7558], ["O", 0.6419, 0.1699, 0.5005], ["O", 0.7617, 0.2777, 0.8284], ["O", 0.8011, 0.1248, 0.6374], ["O", 0.3918, 0.1364, 0.6205], ["O", 0.3225, 0.3686, 0.875], ["O", 0.1607, 0.2727, 0.8449], ["O", 0.1432, 0.8767, 0.7388], ["O", 0.1044, 0.6146, 0.4829], ["O", 0.5509, 0.5748, 0.4906], ["O", 0.6106, 0.4387, 0.5834], ["Si", 0.0897, 0.6969, 0.5202], ["O", 0.3344, 0.779, 0.7325], ["O", 0.4025, 0.828, 0.9887], ["O", 0.4244, 0.3714, 0.7485], ["O", 0.8831, 0.7061, 0.6569], ["O", 0.8917, 0.0666, 0.5583], ["O", 0.6379, 0.5367, 0.7459], ["Si", 0.9773, 0.9268, 0.6625], ["O", 0.1421, 0.6062, 0.7731], ["O", 0.2223, 0.8873, 0.8682], ["O", 0.524, 0.7403, 0.7666], ["Si", 0.3288, 0.5073, 0.5274], ["O", 0.9587, 0.4798, 0.7825], ["Si", 0.1344, 0.5825, 0.7269], ["O", 0.1511, 0.4775, 0.8521], ["Si", 0.6764, 0.4356, 0.7202], ["Zr", 0.8732, 0.6254, 0.9118], ["Zr", 0.6395, 0.5424, 0.9328], ["O", 0.432, 0.9448, 0.6526], ["Si", 0.3599, 0.0132, 0.6229], ["O", 0.5864, 0.219, 0.8712], ["Si", 0.429, 0.0501, 0.7509], ["O", 0.11, 0.5959, 0.9724], ["O", 0.9213, 0.2569, 0.5276], ["Zr", 0.5647, 0.1028, 0.827], ["O", 0.9365, 0.5178, 0.6785], ["O", 0.382, 0.5758, 0.7678], ["Si", 0.2205, 0.7991, 0.8344], ["O", 0.0225, 0.4337, 0.5439], ["O", 0.0323, 0.0754, 0.8896], ["O", 0.9584, 0.8959, 0.708], ["O", 0.5168, 0.9525, 0.9443], ["O", 0.4799, 0.55, 0.9163], ["O", 0.7901, 0.862, 0.8245]]}, "definitions": "The barrier for holes is the channel's valence edge less the insulator's, and that for electrons is the insulator's conduction edge less the channel's. By our own rule, the glass's valence edge passes over one filled level for every 20 anions, which in oxides usually puts it 0.2 to 0.7 eV under the highest, and with nitrogen can put it further. Its conduction edge passes over up to as many empty levels that are spread over fewer than ten atoms.", "notes_on_the_results": {"caveats": ["The channel has next to no gap in this calculation, and any that the real one has would lower the barrier for electrons."]}, "run_times": ["r²SCAN and HSE06 on the channel's crystal in our DFT code (8 atoms): 296 s on 16 vCPUs (Intel Xeon).", "melt, quench and vibrations of the glass with PET-MAD, 6 runs (108 atoms): 3,154 to 3,234 s each on 4 vCPUs (AMD EPYC).", "r²SCAN relaxation of the glass in our DFT code, 6 runs (108 atoms): 109 to 678 s each on 16 vCPUs (AMD EPYC, Intel Xeon).", "levels of the glass in our DFT code, once with HSE06 and twice with dielectric-dependent PBE0, 6 runs (108 atoms): 219 to 726 s each on 16 vCPUs (AMD EPYC, Intel Xeon).", "melt and quench of the insulator on the channel with PET-MAD, 10 runs (274 atoms): 768 to 1,519 s each on 16 vCPUs (AMD EPYC, Intel Xeon).", "r²SCAN relaxation of the stack in our DFT code, 10 runs (274 atoms): 313 to 685 s each on 16 vCPUs (AMD EPYC, Intel Xeon)."]}